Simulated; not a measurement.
{"formula": "BaMgIrO6", "space_group": "P312", "property": "magnetic ground state among collinear orders", "method": {"name": "r²SCAN", "program": "The DFT code, and the DFT code for spin–orbit coupling, in r²SCAN's locally collinear form", "known_error": "On insulators without a U in our tests, it told rightly whether a magnet has a net moment or is an antiferromagnet in 124 of 135, missed measured ordered moments by 0.4 μB on average, and gave an order to 9 of 22 that really have none. Its competing phases and elements may have used any of our builds. Put on one zero, their energies agreed within 0.13 meV per atom in nine of ten, but about one magnetic run in fifty ended in another state."}, "notes": ["The moments are spins alone, and a site's is that within a sphere whose radius is about 0.4 of its atom's shortest bond. That holds only a third to three quarters of a 4d or 5d ion's spin.", "The values with spin–orbit coupling rest on a further run, with no atom moved and the spins started along c. All the others leave it out.", "With spin–orbit coupling a gap in r²SCAN is usually too narrow, so it needn't be nearer the real one than the gap without.", "The magnetic orders were compared without spin–orbit coupling, which is strong on Ir, and can change which is lowest."], "caution": "Some of these results are doubtful; see the notes after them.", "structure": {"cell": {"a": 5.275, "c": 5.582}, "sites": [["Ba", "1a", 0, 0, 0], ["Mg", "1d", "1/3", "2/3", 0.5], ["Ir", "1f", "2/3", "1/3", 0.5], ["O", "6l", 0.4047, 0.0252, 0.6942]], "relaxed_in": "r²SCAN", "starting_structure": "a calculated one from the Alexandria database"}, "values": {"magnetic_order": "antiferromagnetic", "kind_of_order_is_decided_in_this_method": true, "net_moment_μB_per_formula_unit": 0.0, "site_moments_μB": {"Ir": [0.32, -0.32], "O": [0.06, -0.06]}, "with_spin_orbit": {"sizes_of_spin_moments_μB": {"Ir": 0.25}}, "without_it_on_the_same_k_points": {"sizes_of_spin_moments_μB": {"Ir": 0.32}}, "list_of_orders": [{"order": "spins opposed in none of the Ir–Ir pairs at 5.27 Å and all at 5.61 Å", "energy_meV_per_magnetic_atom": -9.3}, {"order": "the ground state's order (spins opposed in 2/3 of the Ir–Ir pairs at 5.27 Å and all at 5.61 Å)", "energy_meV_per_magnetic_atom": -9.1}, {"order": "parallel spins", "energy_meV_per_magnetic_atom": 0}, {"order": "spins opposed in 2/3 of the Ir–Ir pairs at 5.27 Å and none at 5.61 Å", "energy_meV_per_magnetic_atom": 1.3}]}, "ground_state": {"method": "r²SCAN", "program": "The DFT code, and the DFT code for spin–orbit coupling, in r²SCAN's locally collinear form", "energy_above_hull_meV_per_atom": 162}, "notes_on_the_results": {"notes": ["By their coarse meshes of k-points, the list's energies can be several meV off.", "Spins are opposed in 2/3 of the Ir–Ir pairs at 5.27 Å and in all at 5.58 Å. The spins form alternating (101) layers, 3.5 Å apart.", "This is the lowest state found from seven collinear starts. The list's distances and energies, per Ir, are from rougher runs with fewer k-points, on the structure relaxed from parallel spins. With the two compared states relaxed and with the full k-points, this state lies 10.4 meV per Ir below parallel spins. The order that is lowest in the list has no final run to set against this one, so the pattern of the opposed spins is in doubt. The list leaves out the state without moments, which lies at +65.", "Without a U, the gap in r²SCAN of a compound with moments on an open d shell can be several times too narrow.", "The two runs' gaps are none with the coupling and 0.16 eV without it, where one under 0.05 eV counts as none.", "With spin–orbit coupling, Ir's spin density can point many ways within each atom, and r²SCAN has no unique form for that. The run with it takes the locally collinear form, which follows the spin's direction at each point. The gap and Ir's spin can depend strongly on that choice, and on the code. The projected form, which is the DFT code's default and takes only the spin along one axis, tends to give narrower gaps, and the multicollinear form wider ones. None is known to be the most accurate.", "The integral of the spin density's size, whatever its direction, is 1.03 μB per formula unit with the coupling and 1.03 without it."]}}